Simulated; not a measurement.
{"formula": "Sr8TlIn2", "space_group": "C2/m", "property": "plasma frequency and Fermi velocity", "method": {"name": "r²SCAN", "program": "The DFT code and BoltzTraP2 26.3.1", "known_error": "In our tests on 28 metals, its plasma frequencies missed the measured ones by 13% in the median and were mostly too high, most of all in the magnets Fe and FeSn, at 1.7 and 2.6 times the measured."}, "notes": ["BoltzTraP2 interpolated the bands from 352 irreducible k-points. The sums over the Fermi surface are at 300 K, without spin–orbit coupling. The plasma frequency is Drude's, unscreened. All electrons are taken to have one mean free path λ, which isn't calculated. Correlations that make electrons heavier are left out.", "These are the figures of the magnetic order that is given, and can change much with that order."], "caution": "The crystal's structure or ground state is in some doubt; see the notes after the results.", "values": {"plasma_frequency_eV": 1.39, "rms_fermi_velocity_1e5_m_per_s": 3.26, "resistivity_times_mean_free_path_1e-16_ohm_m2": 89.7, "lowest_plasma_frequency_eV": 0.99, "highest_plasma_frequency_eV": 1.68, "resistivity_times_mean_free_path_along_best_axis_1e-16_ohm_m2": 62.1, "resistivity_times_mean_free_path_along_worst_axis_1e-16_ohm_m2": 166, "spin_polarisation_of_current_percent": 93}, "structure": {"cell": {"a": 20.459, "b": 5.826, "c": 8.103, "beta": 109.61}, "sites": [["Sr", "4i", 0.0976, 0, 0.4445], ["Sr", "4i", 0.1659, 0, 0.9577], ["Sr", "4i", 0.2967, 0, 0.6959], ["Sr", "4i", 0.4721, 0, 0.2109], ["Tl", "2a", 0, 0, 0], ["In", "4i", 0.3191, 0, 0.3017]], "relaxed_in": "r²SCAN", "starting_structure": "a calculated one from the Alexandria database"}, "ground_state": {"method": "r²SCAN", "program": "dft", "energy_above_hull_meV_per_atom": 0, "magnetic_order": "ferromagnetic", "kind_of_order_is_decided_in_this_method": false}, "notes_on_the_results": {"notes": ["The plasma frequency is 1.68 eV at 5° from c, 1.42 along b and 0.99 at 5° from the normal to the bc plane, with a root mean square of 1.39.", "The resistivity times λ is 62.1 × 10⁻¹⁶ Ω m² at 3° from c, 88.5 along b and 166 at 3° from the normal to the bc plane, with a harmonic mean of 89.7.", "The mean plasma frequency is 1.37 eV for the majority spin and 0.26 eV for the minority spin, which add in squares. In these sums the two spins have 0.27 and 0.01 states per eV and atom, with root-mean-square velocities of 3.29 and 2.68 × 10⁵ m/s. With one relaxation time, the current's spin polarisation is 93%, in favour of the majority spin.", "The remaining notes are on the crystal's structure and ground state.", "The magnetic order is undecided, since a rougher run with opposed spins, which are slight within the atomic spheres, ended near or below parallel spins and wasn't followed up. DFT often gives a metal weak moments that the real one lacks, so this one's may not be real."]}, "run_times": {"this_property": ["r²SCAN single point with band energies, 5 runs (11 atoms, 200 k-points, spin-polarised): from 61 s (bands at 58 k-points) to 1.9 min (bands at 320 k-points) on 16 vCPUs (Intel Xeon), summing to 7.1 min.", "BoltzTraP2, band interpolation and Boltzmann transport, 3 runs (11 atoms, 13 bands): from 3 s (58 irreducible k-points) to 4 s (137 irreducible k-points) on 4 vCPUs (AMD EPYC), summing to 10 s.", "Together these used 1.9 vCPU-hours."]}}